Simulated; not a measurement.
{"formula": "La3Pt2Zn4", "space_group": "C2/m", "property": "Bader charges", "method": {"name": "r²SCAN, with Bader's analysis of the density", "program": "our DFT code", "known_error": "In our tests on over 100 crystals, our DFT code's and VASP's mean charges of an element differed by 0.01 e in the median, and by about 0.3 e at most, in perchlorates, where our DFT code's match a calculation with all the electrons."}, "notes": ["Sites are numbered by element in the order of the structure's list, and are given only where an element's atoms differ by 0.05 e or more.", "A Bader charge is not an oxidation state: in a salt it's usually smaller, and in an alloy it also counts how the atoms share the space.", "Our own script averages the atoms' charges, and gives any maximum of the density on a bond between two like atoms of a non-metal or metalloid to those atoms.", "Electrons between the atoms, as in an electride, count as an atom's unless the density has a maximum there.", "The values leave out spin–orbit coupling."], "structure": {"cell": {"a": 11.195, "b": 4.43, "c": 8.65, "beta": 109.74}, "sites": [["La", "2a", 0, 0, 0], ["La", "4i", 0.3227, 0, 0.3449], ["Pt", "4i", 0.3925, 0, 0.7271], ["Zn", "4i", 0.0409, 0, 0.3786], ["Zn", "4i", 0.2763, 0, 0.945]], "relaxed_in": "r²SCAN", "starting_structure": "a calculated one from the Alexandria database"}, "values": {"mean_charges_e": {"La": 1.5, "Pt": -1.57, "Zn": -0.34}, "charges_of_unlike_sites_e": {"Zn1": -0.26, "Zn2": -0.42}, "mean_basin_volumes_Å3": {"La": 22.3, "Pt": 28.5, "Zn": 19.5}}, "ground_state": {"method": "r²SCAN", "program": "our DFT code", "energy_above_hull_meV_per_atom": 18, "magnetic_order": "none"}, "run_times": {"this_property": ["Our DFT code, r²SCAN single point with Bader charges (9 atoms, 480 k-points): 17 s on 16 vCPUs (AMD EPYC)."]}}